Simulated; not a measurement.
{"formula": "ZrSnTe3", "space_group": "Pnma", "property": "Mössbauer parameters", "of": {"nucleus": "119Sn"}, "method": {"name": "r²SCAN+rVV10", "program": "dft", "known_error": "In our tests its isomer shifts missed 27 measured ones by 0.12 mm/s on average, and its splittings were typically a quarter off, and too large for tin(II)."}, "notes": ["The parameters are for atoms at rest. Velocities are for the γ ray of 23.87 keV. The splitting has the sign of eQVzz, for the excited level's tabulated quadrupole moment Q of −132 mb (Stone, IAEA, INDC(NDS)-0833, 2021).", "The isomer shift is against CaSnO₃ or SnO₂, from the density at the nucleus by a straight line that is fitted to the measured shifts of 27 sites. How well it ranks similar crystals hasn't been tested.", "Spin–orbit coupling is left out, which can move the gradients at and beside Sn and Te. In our tests it moved some heavy elements' by next to nothing, and Bi's in Bi₂Se₃ by over half.", "The remaining notes are on the crystal's structure and ground state.", "The ground state's band edges weren't searched for again with spin–orbit coupling, so its gap with that may be too wide. The ground state's two gaps alone don't show whether spin–orbit coupling has inverted the bands.", "With spin–orbit coupling a gap in r²SCAN+rVV10 is usually too narrow, unless the bands are inverted, so it needn't be nearer the real one than the gap without."], "caution": "The crystal's structure or ground state is in some doubt; see the notes after the results.", "structure": {"cell": {"a": 10.411, "b": 4.1, "c": 15.469}, "sites": [["Zr", "4c", 0.1569, 0.25, 0.0465], ["Sn", "4c", 0.0573, 0.25, 0.6588], ["Te", "4c", 0.0151, 0.25, 0.8857], ["Te", "4c", 0.1692, 0.25, 0.4809], ["Te", "4c", 0.2647, 0.25, 0.2197]], "relaxed_in": "r²SCAN+rVV10", "starting_structure": "a guess, made by putting other elements into another crystal's structure, and relaxing or resizing it with learned potentials"}, "values": {"sites": {"Sn": {"isomer_shift_mm_per_s": 3.26, "quadrupole_splitting_mm_per_s": 0.64, "Vzz_1e21_V_per_m2": -7.19, "asymmetry": 0.67, "Vzz_axis": "at 46° to its shortest bond (to Te)"}}}, "ground_state": {"method": "r²SCAN+rVV10", "program": "dft", "energy_above_hull_meV_per_atom": 22, "magnetic_order": "none"}, "notes_on_the_results": {"notes": ["By Löwdin's projections, Sn's valence shell holds 1.84 s and 1.99 p electrons, of which the p orbital along the axis of Vzz holds 0.74 electrons, and the two across it 0.63 each on average. These counts move charge from anions to cations, so they compare only between sites with like neighbours, and to about 0.03 electron. In our tests an imbalance of under 0.2 electron followed the gradient poorly. In a few test crystals an s electron was worth about +3.6 mm/s of shift, and a p electron −0.4.", "The remaining notes are on the crystal's structure and ground state.", "In r²SCAN+rVV10, a gap as narrow as this crystal's is often half the real one, or less."]}, "run_times": {"this_property": ["r²SCAN+rVV10 single point with electric field gradients (20 atoms, 60 k-points): 20 s on 16 vCPUs (AMD EPYC).", "r²SCAN+rVV10 single point (20 atoms, 60 k-points): 32 s on 16 vCPUs (AMD EPYC).", "Together these used 14 vCPU-minutes."]}}